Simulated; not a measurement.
{"property": "XPS core-level shifts at a defect", "host": "wurtzite AlN", "formula": "AlN", "space_group": "P6_3mc", "defect": "Li on a site of Al next to S on a site of N", "symbol": "Li_Al–S_N(-1)", "charge": -1, "series": ["Core-level shifts of Li in wurtzite AlN", "Core-level shifts of S in wurtzite AlN", "Core-level shifts of the host's atoms around a guest on a site of Al next to S on a site of N in wurtzite AlN"], "method": "Every value is calculated by DFT, and not measured, in the plane-wave PAW program VASP 6.6.1. The cell has 160 sites, on a lattice from r²SCAN in our DFT code, with one mean-value k-point, a cutoff of 410 eV and the PAW files Al_GW, Li_GW, N and S_GW. The start is the lowest state of this charge in an earlier search of many sites, shapes and spins, in r²SCAN and HSE06. Its relaxation is in the meta-GGA r²SCAN, as a closed shell. That state's bonds, charges and core levels are used to choose at most three atoms, within 5.5 Å of the defect. On that structure, r²SCAN, the screened hybrid HSE06 and the GGA PBEsol give each one's binding energy as the difference of two total energies (ΔSCF), without and with a whole core hole. Its electron leaves the cell, the valence electrons relax, and the atoms and the other core electrons are held. The hole has no spin, and there is no spin–orbit coupling. Such an energy holds a constant of the PAW file, so only its shift is given, from a reference in the same supercell. Our own code aligns each cell with the perfect one by its far atoms' core levels, and takes out the potential of a charged defect's images, as Kumagai and Oba's point charges (Phys. Rev. B 89, 195205) in the crystal's calculated static permittivity. Bader charges are from critic2, with the smooth valence density summed in the whole density's basins, so they can differ from all-electron ones. The warm-ups start from neutral atoms' density, which in a charged cell draws a harmless warning from VASP's mixer (BRMIX).", "definitions": "A positive shift is to a higher binding energy. It's that between two peaks of one sample, with one Fermi level, in the limit of few defects. A defect that moves the Fermi level also moves all the peaks together, which isn't counted. A charged defect's own potential is counted, with no screening by free carriers or by a nearby defect of the other sign. The initial-state part is from the Kohn–Sham core level in the ground state, and the screening part is the rest, which is negative where the electrons screen the hole better than at the reference. The final state is the one that an SCF with a closed shell reached, and there are no satellites, widths or intensities. Few atoms lie beside a dilute defect, so a shift doesn't show that its peak could be seen. A small v is a vacancy.", "lab_check": "This method missed its lab check, whose mark was a mean miss of 25%. On 36 shifts of a host's atom with one or two known bonds changed, r²SCAN's mean miss was 0.63 eV, or 56% of the measured shifts' mean size (59% in HSE06 and 52% in PBEsol). Of the 34 that were measured at 0.3 eV or more, it gave 33 the right sign and 1 almost no shift, but it gave the smaller shift of Si–H in silicon the wrong sign. All are lines of O, C, Si, Ge or As, so no metal's line was checked, and none was measured at a lone defect in a bulk crystal. They are of the same bond at a surface, at an interface or in a film, where its strain, screening and charge differ. Our shift was too large in 13 of the 14 where our defect was charged (mostly O–H), and too small in 15 of the 22 where it was neutral. On 6 shifts between two forms of a guest, mostly in heavily doped or implanted samples, r²SCAN's mean miss was 2.55 eV (89%), with every sign right. Most of that miss is from two shifts in SiO₂ between forms of opposite charge, which it made about 2.5 times too large.", "known_error": "In our tests in r²SCAN, a cell about twice as large moved 35 shifts at 16 charged defects by a mean 0.02 eV (1.5% of their mean size) and at most 0.08, and 12 shifts at 6 neutral ones by a mean 0.04 eV (6%) and at most 0.15, at a deep defect in silicon. A cutoff of 600 eV with harder PAW files for the light elements moved 20 shifts by a mean 0.01 eV (0.7%). Like atoms' core levels in the perfect cells differ by up to 0.04 eV, and mostly by under 0.01, so a shift of under 0.1 eV means little. Searching 61 defects again, with three times the random moves, found a lower state at 7 of their 183 stable charges (4%).", "notes": ["In our tests on a few gas molecules, the frozen core of this PAW file for S made S 2p shifts about 6% larger than all-electron ΔSCF's in PySCF.", "In our tests on a few gas molecules, the frozen core of this PAW file for Al put two Al 2p shifts a mean 0.15 eV (12%) off all-electron ΔSCF's in PySCF."], "lines": [{"line": "Li 1s", "atom": "Li1", "which": "the defect's own Li", "neighbours_in_r²SCAN": "3 N at 1.96 to 1.98 Å and 1 S at 2.18 Å", "Bader_charge_in_r²SCAN_e": 0.81, "against": "the line of Li_Al(-2) in the same crystal", "shift_eV": {"r²SCAN": 0.51, "HSE06": 0.49, "PBEsol": 0.48}, "agreement_between_methods": "The three methods agree on the sign. They span 0.03 eV, or 6% of their mean size.", "parts_in_r²SCAN_eV": {"initial_state": 0.72, "screening": -0.21}, "alignment_and_images_included_in_r²SCAN_eV": 0.48, "reference_sites_in_r²SCAN": [{"neighbours": "4 N at 2.02 to 2.06 Å", "Bader_charge_e": 0.83}]}, {"line": "S 2p", "atom": "S2", "which": "the defect's own S", "neighbours_in_r²SCAN": "1 Li at 2.18 Å and 3 Al at 2.18 to 2.21 Å", "Bader_charge_in_r²SCAN_e": -1.63, "against": "the line of S_N(+1) in the same crystal", "shift_eV": {"r²SCAN": -1.63, "HSE06": -1.63, "PBEsol": -1.55}, "agreement_between_methods": "The three methods agree on the sign. They span 0.08 eV, or 5% of their mean size.", "parts_in_r²SCAN_eV": {"initial_state": -1.64, "screening": 0.01}, "alignment_and_images_included_in_r²SCAN_eV": -0.9, "reference_sites_in_r²SCAN": [{"neighbours": "4 Al at 2.21 to 2.26 Å", "Bader_charge_e": -1.68}]}, {"line": "Al 2p", "atom": "Al6", "which": "the Al whose bonds the defect changes most, or one of several such, which is on or near a site of its own, 2.2 Å from the nearest part of the defect", "neighbours_in_r²SCAN": "3 N at 1.86 to 1.87 Å and 1 S at 2.18 Å", "Bader_charge_in_r²SCAN_e": 2.37, "against": "the line of Al in the perfect crystal", "shift_eV": {"r²SCAN": -0.33, "HSE06": -0.32, "PBEsol": -0.34}, "agreement_between_methods": "The three methods agree on the sign. They span 0.02 eV, or 6% of their mean size.", "parts_in_r²SCAN_eV": {"initial_state": -0.22, "screening": -0.11}, "alignment_and_images_included_in_r²SCAN_eV": -0.41, "reference_sites_in_r²SCAN": [{"neighbours": "4 N at 1.89 to 1.90 Å", "Bader_charge_e": 2.4}]}], "structure_in_r²SCAN": {"shape": "One Li lies 0.42 Å from a 4-fold site of Al, with 3 N at 1.96 to 1.98 Å and 1 S at 2.18 Å. One S lies on a 4-fold site of N, with 1 Li at 2.18 Å and 3 Al at 2.18 to 2.21 Å. Those two atoms are 2.18 Å apart.", "largest_force_eV_per_Å": 0.03, "triplet_above_the_closed_shell_at_this_structure_and_k_point_eV": 5.22, "nearest_and_most_shifted_atoms": {"columns": "atom, x, y and z (Å from the defect's middle), Bader charge (e), and initial-state shift (eV; Al 2p, Li 1s, N 1s and S 2p) from its own site in the perfect crystal, or for one of the defect's own atoms from its reference", "rows": ["Li1 0.889 0.515 0.371 +0.81 +0.72", "S2 -0.889 -0.515 -0.371 -1.63 -1.64", "N3 2.248 -0.646 -0.427 -2.34 -1.67", "N4 0.567 2.276 -0.423 -2.34 -1.67", "N5 0.564 0.327 2.319 -2.35 -1.52", "Al6 -2.731 0.440 0.291 +2.37 -0.22", "Al7 -0.991 -2.590 0.287 +2.37 -0.19", "Al8 -0.981 -0.567 -2.582 +2.38 -0.14", "Al9 3.663 0.303 0.195 +2.40 -0.86", "Al10 2.100 3.026 0.194 +2.39 -0.87", "Al11 2.098 -0.573 2.702 +2.40 -0.78", "Al12 0.552 2.107 2.703 +2.40 -0.78", "Al13 -0.982 -0.567 2.690 +2.40 -0.54", "Al14 0.562 2.118 -2.247 +2.40 -0.76", "Al15 2.113 -0.572 -2.249 +2.40 -0.75", "N16 0.594 0.344 -2.951 -2.39 -0.53"]}, "references": {"Li_Al(-2)": "One Li lies on a 4-fold site of Al, with 4 N at 2.02 to 2.06 Å.", "S_N(+1)": "One S lies on a 4-fold site of N, with 4 Al at 2.21 to 2.26 Å."}, "primitive_cell_Å": ["3.1071 0.0000 0.0000", "-1.5536 2.6908 0.0000", "0.0000 0.0000 4.9789"], "supercell_matrix": [[-4, 0, 0], [1, -2, 2], [2, 5, 0]], "nearest_image_Å": 12.4}, "run_times": ["r²SCAN relaxation in VASP, with core levels and a triplet's single point, 3 runs (160 atoms): 326 to 578 s each on 16 vCPUs (AMD EPYC, Intel Xeon).", "r²SCAN relaxation of the perfect cell in VASP, with core levels (160 atoms): 205 s on 16 vCPUs (AMD EPYC).", "r²SCAN single point in VASP, and its Bader charges in critic2, 4 runs (160 atoms): 215 to 491 s each on 16 vCPUs (AMD EPYC).", "r²SCAN single points without a core hole and with each, in VASP, from a semilocal warm-up, 5 runs (160 atoms): 252 to 1,109 s each on 16 vCPUs (AMD EPYC).", "HSE06 single point without a core hole, in VASP, from a semilocal warm-up, 4 runs (160 atoms): 433 to 627 s each on 16 vCPUs (AMD EPYC, Intel Xeon).", "HSE06 single point with a core hole, in VASP, from a semilocal warm-up, 7 runs (160 atoms): 383 to 687 s each on 16 vCPUs (AMD EPYC, Intel Xeon).", "PBEsol single points without a core hole and with each, in VASP, from a semilocal warm-up, 5 runs (160 atoms): 89 to 267 s each on 16 vCPUs (AMD EPYC, Intel Xeon).", "PBEsol single point without a core hole, in VASP, from a semilocal warm-up (160 atoms): 59 s on 16 vCPUs (Intel Xeon)."]}